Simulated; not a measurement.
{"series": "on α-cristobalite SiO₂(101) with 4.9 single silanols per nm²: first GaMe₃ binds at O–H and loses Me as CH₄; then H₂O replaces the grafted group's Me with OH, releasing CH₄ (twice); and in this step TiL₄ binds at the grafted group's O–H and loses L as HL", "what_changes": "the ligand L", "about": "These values are gathered from the members' own records, and the series may have further members that aren't given here. A pair of members is compared in the methods that have both. The methods disagree on it if two put it in opposite orders, each by more than any stated margin, and it's otherwise too close to tell if one is within that margin. Signs are counted likewise. A percentage is null where the mean size is within the margin. Agreement between methods doesn't show that they're right.", "quantities": [{"quantity": "the barrier from the lowest earlier minimum on the surface to the saddle, in eV", "methods_and_checks": [{"for": ["Cl"], "about": "Plane-wave PAW DFT on slabs in VASP 6.6.1, with no zero-point terms. A learned potential proposed the structures, r²SCAN+rVV10 converged them, and any other method is a single point on those. This sort of step missed our check against measurements. Against 4 measured apparent activation energies, of silanes with silica's OH and of water with Al–CH₃, with zero-point terms added, r²SCAN+rVV10 was off by 0.27 eV on average (31% of their mean size), and too low in 2. On the same structures the error was 0.26 eV (30%) in HSE06-D3(BJ), 0.28 eV (33%) in rev-vdW-DF2, 0.48 eV (56%) in RPBE. Of 5 differences over 0.3 eV between those cases, r²SCAN+rVV10 had the right sign in 3, and was off by 0.45 eV (55%) on average. One reference was measured in supercritical CO₂, and one is our slope through two measured rates. No barrier of a metal precursor, or on a nitride, was checked. As a rough test of energies, one molecule's ligand exchanges in r²SCAN+rVV10 released this share of a whole cycle's measured heat, which includes the film's condensation: 72% for Al₂O₃. These checks, and any counts of repeated searches, are from calculations in our DFT code, another code. On our DFT code's structures for 81 cases, VASP's barriers and energies differed from that code's by a mean 0.016 eV in r²SCAN+rVV10 (1.4% of their mean size), by 0.009 eV or less in HSE06-D3(BJ) and RPBE (under 1%), and by 0.031 eV in rev-vdW-DF2 (3%). In the 38 quickest of 64 cases that were repeated whole, r²SCAN+rVV10's values differed by a median 0.013 eV (1%). But three of those searches ended with another path or site, and had values up to fourfold, or 1.5 eV, apart. RPBE has no dispersion term, so can put a state that dispersion binds, as it does a large adsorbed molecule, far too high. The methods' agreement is therefore also counted without it."}, {"for": ["OMe (monomer)"], "about": "Plane-wave PAW DFT on slabs in VASP 6.6.1, with no zero-point terms. A learned potential proposed the structures, r²SCAN+rVV10 converged them, and any other method is a single point on those. This sort of step missed our check against measurements. Against 4 measured apparent activation energies, of silanes with silica's OH and of water with Al–CH₃, with zero-point terms added, r²SCAN+rVV10 was off by 0.27 eV on average (31% of their mean size), and too low in 2. On the same structures the error was 0.26 eV (30%) in HSE06-D3(BJ), 0.28 eV (33%) in rev-vdW-DF2, 0.48 eV (56%) in RPBE. Of 5 differences over 0.3 eV between those cases, r²SCAN+rVV10 had the right sign in 3, and was off by 0.45 eV (55%) on average. One reference was measured in supercritical CO₂, and one is our slope through two measured rates. No barrier of a metal precursor, or on a nitride, was checked. As a rough test of energies, one molecule's ligand exchanges in r²SCAN+rVV10 released this share of a whole cycle's measured heat, which includes the film's condensation: 72% for Al₂O₃. These checks, and any counts of repeated searches, are from calculations in our DFT code, another code. On our DFT code's structures for 81 cases, VASP's barriers and energies differed from that code's by a mean 0.016 eV in r²SCAN+rVV10 (1.4% of their mean size), by 0.009 eV or less in HSE06-D3(BJ) and RPBE (under 1%), and by 0.031 eV in rev-vdW-DF2 (3%). In the 38 quickest of 64 cases that were repeated whole, r²SCAN+rVV10's values differed by a median 0.013 eV (1%). But three of those searches ended with another path or site, and had values up to fourfold, or 1.5 eV, apart. RPBE has no dispersion term, so can put a state that dispersion binds, as it does a large adsorbed molecule, far too high. The methods' agreement is therefore also counted without it. A value “on a cluster” is a hybrid's on the slab, corrected to the named method on a cluster that is cut from it, and so isn't independent of that hybrid's."}], "members": [{"member": "Cl", "note": "Its own record lists a doubt. It counts from a metastable hydroxide, unlike some other steps on grafted hydroxides, so a difference from those can be that of their forms. In such a lowest product the bridging O usually keeps an H, and the graft can gain a further bond to the surface, which the value includes.", "r²SCAN+rVV10": 0.76, "HSE06-D3(BJ)": 0.77, "rev-vdW-DF2": 0.64, "RPBE": 0.2}, {"member": "OMe (monomer)", "note": "Its own record lists a doubt. Its largest rise ends at a product far above its lowest. It counts from a lower form of the surface than most other steps on grafted hydroxides, so a difference from those can be that of their forms. In such a lowest product the bridging O usually keeps an H, and the graft can gain a further bond to the surface, which the value includes.", "r²SCAN+rVV10": 0.44, "HSE06-D3(BJ)": 0.51, "rev-vdW-DF2": 0.42, "RPBE": 0.31, "ωB97M-V on a cluster": 0.47}], "agreement": {"margin": 0.03, "all methods but RPBE and ωB97M-V on a cluster": {"on_each_member's_sign": {"agree": 2, "disagree": 0}, "on_each_pair's_order": {"agree": 1, "disagree": 0}}, "all methods": {"on_each_member's_sign": {"agree": 2, "disagree": 0}, "on_each_pair's_order": {"agree": 0, "disagree": 1}}, "HSE06-D3(BJ) against r²SCAN+rVV10": {"on_each_member's_sign": {"agree": 2, "disagree": 0}, "on_each_pair's_order": {"agree": 1, "disagree": 0}, "mean_difference": 0.04, "mean_absolute_difference_as_percent_of_the_mean_size": 6.7, "mean_absolute_difference_in_changes_between_members_as_percent_of_their_mean_size": 18.8}, "rev-vdW-DF2 against r²SCAN+rVV10": {"on_each_member's_sign": {"agree": 2, "disagree": 0}, "on_each_pair's_order": {"agree": 1, "disagree": 0}, "mean_difference": -0.07, "mean_absolute_difference_as_percent_of_the_mean_size": 11.7, "mean_absolute_difference_in_changes_between_members_as_percent_of_their_mean_size": 31.2}, "RPBE against r²SCAN+rVV10": {"on_each_member's_sign": {"agree": 2, "disagree": 0}, "on_each_pair's_order": {"agree": 0, "disagree": 1}, "mean_difference": -0.345, "mean_absolute_difference_as_percent_of_the_mean_size": 57.5, "mean_absolute_difference_in_changes_between_members_as_percent_of_their_mean_size": 134.4}}}, {"quantity": "the largest rise on the whole way from the reactants to the products, any desorption included, in eV", "methods_and_checks": [{"for": ["Cl"], "about": "Plane-wave PAW DFT on slabs in VASP 6.6.1, with no zero-point terms. A learned potential proposed the structures, r²SCAN+rVV10 converged them, and any other method is a single point on those. This sort of step missed our check against measurements. Against 4 measured apparent activation energies, of silanes with silica's OH and of water with Al–CH₃, with zero-point terms added, r²SCAN+rVV10 was off by 0.27 eV on average (31% of their mean size), and too low in 2. On the same structures the error was 0.26 eV (30%) in HSE06-D3(BJ), 0.28 eV (33%) in rev-vdW-DF2, 0.48 eV (56%) in RPBE. Of 5 differences over 0.3 eV between those cases, r²SCAN+rVV10 had the right sign in 3, and was off by 0.45 eV (55%) on average. One reference was measured in supercritical CO₂, and one is our slope through two measured rates. No barrier of a metal precursor, or on a nitride, was checked. As a rough test of energies, one molecule's ligand exchanges in r²SCAN+rVV10 released this share of a whole cycle's measured heat, which includes the film's condensation: 72% for Al₂O₃. These checks, and any counts of repeated searches, are from calculations in our DFT code, another code. On our DFT code's structures for 81 cases, VASP's barriers and energies differed from that code's by a mean 0.016 eV in r²SCAN+rVV10 (1.4% of their mean size), by 0.009 eV or less in HSE06-D3(BJ) and RPBE (under 1%), and by 0.031 eV in rev-vdW-DF2 (3%). In the 38 quickest of 64 cases that were repeated whole, r²SCAN+rVV10's values differed by a median 0.013 eV (1%). But three of those searches ended with another path or site, and had values up to fourfold, or 1.5 eV, apart. RPBE has no dispersion term, so can put a state that dispersion binds, as it does a large adsorbed molecule, far too high. The methods' agreement is therefore also counted without it."}, {"for": ["OMe (monomer)"], "about": "Plane-wave PAW DFT on slabs in VASP 6.6.1, with no zero-point terms. A learned potential proposed the structures, r²SCAN+rVV10 converged them, and any other method is a single point on those. This sort of step missed our check against measurements. Against 4 measured apparent activation energies, of silanes with silica's OH and of water with Al–CH₃, with zero-point terms added, r²SCAN+rVV10 was off by 0.27 eV on average (31% of their mean size), and too low in 2. On the same structures the error was 0.26 eV (30%) in HSE06-D3(BJ), 0.28 eV (33%) in rev-vdW-DF2, 0.48 eV (56%) in RPBE. Of 5 differences over 0.3 eV between those cases, r²SCAN+rVV10 had the right sign in 3, and was off by 0.45 eV (55%) on average. One reference was measured in supercritical CO₂, and one is our slope through two measured rates. No barrier of a metal precursor, or on a nitride, was checked. As a rough test of energies, one molecule's ligand exchanges in r²SCAN+rVV10 released this share of a whole cycle's measured heat, which includes the film's condensation: 72% for Al₂O₃. These checks, and any counts of repeated searches, are from calculations in our DFT code, another code. On our DFT code's structures for 81 cases, VASP's barriers and energies differed from that code's by a mean 0.016 eV in r²SCAN+rVV10 (1.4% of their mean size), by 0.009 eV or less in HSE06-D3(BJ) and RPBE (under 1%), and by 0.031 eV in rev-vdW-DF2 (3%). In the 38 quickest of 64 cases that were repeated whole, r²SCAN+rVV10's values differed by a median 0.013 eV (1%). But three of those searches ended with another path or site, and had values up to fourfold, or 1.5 eV, apart. RPBE has no dispersion term, so can put a state that dispersion binds, as it does a large adsorbed molecule, far too high. The methods' agreement is therefore also counted without it. A value “on a cluster” is a hybrid's on the slab, corrected to the named method on a cluster that is cut from it, and so isn't independent of that hybrid's."}], "members": [{"member": "Cl", "note": "Its own record lists a doubt. It counts from a metastable hydroxide, unlike some other steps on grafted hydroxides, so a difference from those can be that of their forms. In such a lowest product the bridging O usually keeps an H, and the graft can gain a further bond to the surface, which the value includes.", "r²SCAN+rVV10": 0.76, "HSE06-D3(BJ)": 0.77, "rev-vdW-DF2": 0.64, "RPBE": 0.38}, {"member": "OMe (monomer)", "note": "Its own record lists a doubt. Its largest rise ends at a product far above its lowest. It counts from a lower form of the surface than most other steps on grafted hydroxides, so a difference from those can be that of their forms. In such a lowest product the bridging O usually keeps an H, and the graft can gain a further bond to the surface, which the value includes.", "r²SCAN+rVV10": 1.55, "HSE06-D3(BJ)": 1.38, "rev-vdW-DF2": 1.32, "RPBE": 0.42, "ωB97M-V on a cluster": 1.44}], "agreement": {"margin": 0.03, "all methods but RPBE and ωB97M-V on a cluster": {"on_each_member's_sign": {"agree": 2, "disagree": 0}, "on_each_pair's_order": {"agree": 1, "disagree": 0}}, "all methods": {"on_each_member's_sign": {"agree": 2, "disagree": 0}, "on_each_pair's_order": {"agree": 1, "disagree": 0}}, "HSE06-D3(BJ) against r²SCAN+rVV10": {"on_each_member's_sign": {"agree": 2, "disagree": 0}, "on_each_pair's_order": {"agree": 1, "disagree": 0}, "mean_difference": -0.08, "mean_absolute_difference_as_percent_of_the_mean_size": 7.8, "mean_absolute_difference_in_changes_between_members_as_percent_of_their_mean_size": 22.8}, "rev-vdW-DF2 against r²SCAN+rVV10": {"on_each_member's_sign": {"agree": 2, "disagree": 0}, "on_each_pair's_order": {"agree": 1, "disagree": 0}, "mean_difference": -0.175, "mean_absolute_difference_as_percent_of_the_mean_size": 15.2, "mean_absolute_difference_in_changes_between_members_as_percent_of_their_mean_size": 13.9}, "RPBE against r²SCAN+rVV10": {"on_each_member's_sign": {"agree": 2, "disagree": 0}, "on_each_pair's_order": {"agree": 1, "disagree": 0}, "mean_difference": -0.755, "mean_absolute_difference_as_percent_of_the_mean_size": 65.4, "mean_absolute_difference_in_changes_between_members_as_percent_of_their_mean_size": 94.9}}}, {"quantity": "the saddle's energy from the gas, in eV"}, {"quantity": "the adsorption energy, in eV"}, {"quantity": "the reaction energy, in eV"}]}